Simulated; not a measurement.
{"material": "amorphous SiO₂/largely crystalline HfO₂ with an oxide layer of 50% V and 50% Zr", "family": "dipole layers between amorphous silica and largely crystalline hafnia", "design": {"dopant": "V", "codopant": "Zr", "share": 50}, "added_cations_1e14_per_cm2": {"V": 3.63, "Zr": 3.63}, "method": "Learned potentials made this structure. NEP89 quenched the two films, and PET-MAD relaxed them, and then, with every mass set to 25 u, melted the middle of the stack at 5000 K, held it at 3200 K for 4.5 ps, cooled it to 1400 K in 9 ps and then to 100 K, and relaxed it. r²SCAN at 500 eV (PAW, Γ point, dipole correction) then relaxed it for up to 12 steps, towards 0.12 eV/Å. Atoms tagged 0 stayed where the potentials put them, and those tagged 2 moved as one body. The undoped stacks' and crystalline oxides' values were calculated beforehand in the DFT code, with the same PAW files. A threshold shift is the vacuum step of a blank, which is the same stack with a layer of HfO₂, less this stack's.", "check_against_measurements": "This method missed its check: for six elements, differences between mean shifts were 0.32 V off, where 0.25 was allowed and predicting no change gives 0.44. That supports a large change's direction, and not its size. The other quantities are unchecked. No measured shift was compared for V. No measured shift was compared for Zr.", "limits": "There is no silicon channel, gate metal or fixed charge, and the layer was put at the interface by hand. The potentials have no explicit long-range electrostatics. PET-MAD's energies favour large dipoles more than r²SCAN's do, so it probably exaggerates differences between layers. The slab's free faces can set its gap. The melt's height is fixed by an assumed volume for each oxide, which the added thickness mostly repeats.", "note": "This is one small glass. Its step scatters from glass to glass by 0.6 to 1.2 V, depending on the layer, so only the mean of many is a prediction. A state's shares are as the DFT code divides it among the atoms, and another division would give other shares.", "zero_of_the_shifts": "The blank only adds HfO₂ to HfO₂, which should shift nothing, yet its vacuum step lies 0.26 ± 0.05 V from that of the stack with no layer, for an unknown cause. So the zero of these shifts is unsure by about that much, and those from the blank were mostly more negative than the measured ones. This layer's mean shift is negative from the blank and positive from the stack with no layer, so the calculation doesn't show which way it moves a threshold.", "threshold_shift_of_all_cells_V": {"mean": -0.211, "standard_error": 0.069, "cells": 127, "mean_from_the_stack_with_no_layer": 0.052}, "r2SCAN": {"vacuum_step_hafnia_less_silica_eV": -0.856, "slab_gap_eV": 2.509, "highest_filled_state_shares": {"O": 0.94, "Si": 0.02, "Hf": 0.03, "Zr": 0.0, "V": 0.0}, "lowest_empty_state_shares": {"O": 0.27, "Si": 0.01, "Hf": 0.01, "Zr": 0.02, "V": 0.68}, "threshold_shift_V": -0.966, "largest_force_left_eV_per_angstrom": 0.09, "dopants": {"V": {"effective_coordination_number": 3.79, "oxygen_bond_angstrom": 1.706, "share_of_its_oxygens_on_Si": 0.19, "share_of_its_oxygens_on_Hf": 0.38}, "Zr": {"effective_coordination_number": 5.33, "oxygen_bond_angstrom": 2.084, "share_of_its_oxygens_on_Si": 0.4, "share_of_its_oxygens_on_Hf": 0.2}}, "Si_O_Si_bridges": 43, "oxygens_on_one_Si": 10, "O_O_bonds": 0}, "structure_from_the_learned_potentials": {"cell_angstrom": [10.5, 10.5, 30.0], "elements": "O O Si O O O O O O Si Si Si Si O O Si O Si O O O Si Si O O Si O O Si O O O O Si O Si Si O O Si O O O O O O O O Si O O O Si O O O O Si Si Si Si O Si Si O O O O O Si O O Hf O O Hf O Hf Hf O O O Hf Hf O O Hf O Hf O Hf O O O Hf O Hf O O O O O Hf O O O O O O O O O O O O O O O O Hf O O Hf Hf O O O Hf O O Hf Hf O O O Hf O O Hf Hf O Hf Hf Hf O Zr O O V O O Zr O Zr O O O Zr V O O O O V O O V O O O", "tags": "11001001010010001110111011101010100111100110100101100101011000010011101021212121212121112222221211111221222211121111211111121122221122221221212211111111111111111111111111", "positions_angstrom": [[9.497, 2.33, 12.899], [4.439, 8.654, 10.046], [0.344, 5.976, 6.384], [9.718, 9.804, 5.572], [3.743, 4.296, 10.281], [4.152, 6.838, 8.071], [7.251, 0.693, 5.457], [9.531, 4.337, 11.101], [0.529, 8.757, 7.691], [6.92, 9.616, 12.85], [0.458, 9.596, 9.063], [3.5, 6.407, 6.644], [3.744, 9.789, 15.999], [6.832, 5.11, 6.934], [0.654, 3.058, 8.116], [5.507, 4.121, 6.802], [6.881, 10.476, 9.913], [9.479, 8.406, 11.39], [7.911, 5.586, 9.354], [6.113, 8.684, 8.076], [2.876, 2.136, 9.275], [4.3, 2.983, 9.549], [8.334, 5.427, 10.91], [4.323, 5.068, 6.187], [0.429, 8.386, 12.17], [1.758, 9.307, 11.774], [0.68, 4.655, 15.954], [5.189, 3.599, 8.31], [1.223, 2.044, 9.23], [5.562, 2.706, 5.93], [7.161, 5.17, 11.96], [8.28, 10.356, 7.66], [6.981, 9.36, 14.466], [6.818, 10.139, 8.343], [4.544, 0.043, 5.54], [2.128, 0.772, 14.018], [3.41, 5.293, 11.482], [5.751, 8.646, 12.306], [9.65, 9.062, 9.921], [5.759, 1.071, 6.094], [3.595, 9.379, 7.691], [4.496, 6.49, 11.481], [5.375, 2.117, 10.448], [9.48, 6.137, 7.314], [3.308, 1.893, 14.0], [8.721, 3.647, 7.664], [3.735, 7.748, 5.682], [1.674, 9.387, 10.15], [0.486, 8.895, 6.057], [0.43, 2.266, 10.634], [9.221, 6.774, 11.418], [1.92, 6.02, 6.862], [4.563, 8.34, 8.495], [8.109, 2.161, 10.693], [1.916, 9.595, 5.612], [1.877, 5.792, 11.529], [0.292, 7.362, 5.488], [4.46, 8.084, 11.546], [6.732, 1.297, 10.862], [8.717, 0.44, 6.188], [3.476, 9.358, 6.062], [0.119, 4.393, 5.905], [10.071, 3.192, 6.899], [9.525, 2.703, 11.353], [9.642, 1.796, 6.187], [0.574, 0.648, 8.687], [3.094, 8.564, 12.255], [1.7, 0.23, 12.521], [6.634, 0.649, 12.369], [8.234, 5.179, 7.801], [8.348, 9.146, 12.229], [5.866, 0.78, 7.69], [6.636, 5.865, 23.017], [3.195, 10.5, 20.718], [4.887, 6.978, 22.726], [6.506, 6.853, 18.922], [6.635, 4.492, 24.489], [4.968, 4.326, 20.405], [1.389, 3.201, 24.117], [3.262, 2.099, 17.095], [3.138, 4.492, 24.488], [6.614, 0.43, 20.919], [8.387, 8.452, 24.112], [6.522, 1.75, 19.199], [1.39, 9.707, 22.53], [4.513, 8.348, 15.637], [8.424, 4.552, 20.298], [10.178, 5.593, 20.916], [3.136, 5.865, 23.014], [3.136, 9.742, 24.489], [10.137, 0.618, 23.013], [10.137, 4.495, 24.489], [3.137, 2.051, 24.543], [6.637, 7.301, 24.542], [1.136, 9.388, 20.421], [1.388, 4.456, 22.533], [1.842, 3.527, 17.292], [8.145, 5.827, 18.864], [6.074, 3.356, 14.448], [10.012, 3.182, 20.294], [9.908, 8.486, 20.178], [8.385, 4.456, 22.534], [8.387, 3.201, 24.116], [8.38, 0.624, 18.932], [10.137, 2.053, 24.541], [3.136, 7.301, 24.539], [4.887, 1.73, 22.726], [10.137, 7.304, 24.54], [0.132, 7.1, 14.603], [1.168, 3.998, 13.455], [4.527, 2.544, 19.617], [8.385, 9.706, 22.529], [5.175, 0.235, 18.838], [6.079, 2.521, 17.222], [6.798, 3.24, 20.513], [2.083, 7.769, 19.941], [8.386, 6.981, 22.725], [3.138, 5.282, 20.826], [6.923, 8.456, 20.107], [10.218, 1.66, 18.994], [4.639, 7.937, 19.239], [3.852, 4.423, 12.834], [3.162, 0.977, 18.775], [6.637, 0.616, 23.016], [1.794, 2.646, 19.304], [3.178, 9.863, 17.48], [10.136, 9.744, 24.482], [1.388, 8.451, 24.113], [4.887, 9.703, 22.532], [1.388, 1.733, 22.726], [8.465, 9.729, 20.43], [1.224, 4.375, 20.432], [4.888, 4.454, 22.531], [6.638, 2.051, 24.542], [6.638, 9.742, 24.488], [4.888, 8.449, 24.115], [6.54, 5.74, 20.865], [8.387, 1.732, 22.725], [3.137, 0.616, 23.017], [3.075, 6.721, 18.682], [1.387, 6.981, 22.724], [5.074, 9.51, 20.385], [10.136, 5.867, 23.017], [4.888, 3.2, 24.115], [1.162, 0.189, 18.89], [7.191, 4.896, 13.996], [4.913, 5.472, 18.71], [2.284, 7.003, 16.867], [0.72, 6.505, 16.163], [7.44, 4.903, 16.253], [10.118, 6.928, 17.199], [4.669, 2.305, 15.457], [9.214, 4.863, 13.881], [0.396, 5.934, 12.994], [1.737, 5.094, 18.596], [0.215, 2.422, 17.203], [10.131, 0.483, 20.938], [10.16, 3.001, 14.694], [2.716, 4.52, 14.13], [0.874, 1.466, 14.74], [6.351, 6.686, 14.521], [8.274, 3.166, 18.431], [2.596, 9.962, 14.861], [6.202, 8.083, 15.454], [6.751, 7.789, 17.019], [8.453, 2.484, 15.686], [7.582, 3.362, 16.837], [3.339, 4.097, 15.701], [2.348, 6.118, 14.131], [4.924, 0.373, 15.707]]}, "structure_after_r2SCAN": {"cell_angstrom": [10.5, 10.5, 30.0], "elements": "O O Si O O O O O O Si Si Si Si O O Si O Si O O O Si Si O O Si O O Si O O O O Si O Si Si O O Si O O O O O O O O Si O O O Si O O O O Si Si Si Si O Si Si O O O O O Si O O Hf O O Hf O Hf Hf O O O Hf Hf O O Hf O Hf O Hf O O O Hf O Hf O O O O O Hf O O O O O O O O O O O O O O O O Hf O O Hf Hf O O O Hf O O Hf Hf O O O Hf O O Hf Hf O Hf Hf Hf O Zr O O V O O Zr O Zr O O O Zr V O O O O V O O V O O O", "tags": "11001001010010001110111011101010100111100110100101100101011000010011101021212121212121112222221211111221222211121111211111121122221122221221212211111111111111111111111111", "positions_angstrom": [[9.467, 2.371, 12.858], [4.444, 8.709, 10.034], [0.344, 5.976, 6.384], [9.718, 9.804, 5.572], [3.688, 4.306, 10.222], [4.152, 6.838, 8.071], [7.251, 0.693, 5.457], [9.507, 4.355, 11.034], [0.529, 8.757, 7.691], [6.895, 9.634, 12.827], [0.458, 9.596, 9.063], [3.5, 6.407, 6.644], [3.72, 9.808, 15.882], [6.832, 5.11, 6.934], [0.654, 3.058, 8.116], [5.507, 4.121, 6.802], [6.876, 10.483, 9.908], [9.457, 8.43, 11.37], [7.892, 5.624, 9.328], [6.113, 8.684, 8.076], [2.871, 2.118, 9.262], [4.283, 2.983, 9.536], [8.32, 5.455, 10.877], [4.323, 5.068, 6.187], [0.401, 8.418, 12.157], [1.744, 9.312, 11.746], [0.667, 4.714, 15.858], [5.189, 3.599, 8.31], [1.22, 2.044, 9.228], [5.562, 2.706, 5.93], [7.134, 5.204, 11.905], [8.28, 10.356, 7.66], [6.988, 9.388, 14.443], [6.818, 10.139, 8.343], [4.544, 0.043, 5.54], [2.13, 0.828, 13.909], [3.371, 5.329, 11.405], [5.723, 8.654, 12.309], [9.638, 9.088, 9.907], [5.759, 1.071, 6.094], [3.595, 9.379, 7.691], [4.466, 6.518, 11.382], [5.357, 2.129, 10.441], [9.48, 6.137, 7.314], [3.325, 1.922, 13.871], [8.721, 3.647, 7.664], [3.735, 7.748, 5.682], [1.674, 9.346, 10.124], [0.486, 8.895, 6.057], [0.413, 2.281, 10.617], [9.211, 6.797, 11.385], [1.92, 6.02, 6.862], [4.563, 8.34, 8.495], [8.089, 2.173, 10.659], [1.916, 9.595, 5.612], [1.845, 5.838, 11.466], [0.292, 7.362, 5.488], [4.443, 8.107, 11.52], [6.716, 1.31, 10.844], [8.717, 0.44, 6.188], [3.476, 9.358, 6.062], [0.119, 4.393, 5.905], [10.071, 3.192, 6.899], [9.5, 2.727, 11.312], [9.642, 1.796, 6.187], [0.574, 0.648, 8.687], [3.076, 8.574, 12.232], [1.682, 0.264, 12.428], [6.61, 0.662, 12.349], [8.234, 5.179, 7.801], [8.312, 9.154, 12.194], [5.866, 0.78, 7.69], [6.599, 5.818, 22.884], [3.158, 10.488, 20.584], [4.85, 6.932, 22.593], [6.468, 6.822, 18.827], [6.598, 4.445, 24.356], [4.927, 4.3, 20.276], [1.352, 3.154, 23.984], [3.209, 2.102, 16.971], [3.101, 4.445, 24.355], [6.58, 0.408, 20.784], [8.35, 8.405, 23.98], [6.491, 1.724, 19.076], [1.353, 9.66, 22.397], [4.488, 8.371, 15.504], [8.385, 4.528, 20.163], [10.139, 5.563, 20.779], [3.099, 5.818, 22.882], [3.1, 9.695, 24.356], [10.1, 0.572, 22.88], [10.1, 4.448, 24.357], [3.1, 2.004, 24.411], [6.6, 7.254, 24.409], [1.104, 9.39, 20.28], [1.352, 4.409, 22.4], [1.802, 3.538, 17.183], [8.107, 5.8, 18.731], [6.049, 3.4, 14.409], [9.971, 3.169, 20.138], [9.886, 8.482, 20.017], [8.348, 4.41, 22.401], [8.35, 3.154, 23.984], [8.34, 0.603, 18.798], [10.1, 2.006, 24.408], [3.099, 7.254, 24.407], [4.85, 1.683, 22.594], [10.1, 7.257, 24.408], [0.088, 7.139, 14.546], [1.146, 4.053, 13.376], [4.484, 2.529, 19.495], [8.348, 9.659, 22.396], [5.138, 0.221, 18.71], [6.023, 2.518, 17.116], [6.755, 3.22, 20.376], [2.069, 7.775, 19.834], [8.35, 6.934, 22.592], [3.104, 5.272, 20.699], [6.887, 8.433, 20.001], [10.171, 1.641, 18.848], [4.615, 7.928, 19.113], [3.817, 4.482, 12.766], [3.128, 0.974, 18.65], [6.6, 0.569, 22.884], [1.751, 2.638, 19.171], [3.146, 9.861, 17.36], [10.099, 9.698, 24.35], [1.351, 8.404, 23.98], [4.85, 9.656, 22.399], [1.352, 1.686, 22.593], [8.435, 9.699, 20.295], [1.184, 4.356, 20.306], [4.851, 4.407, 22.398], [6.601, 2.004, 24.41], [6.601, 9.695, 24.355], [4.85, 8.402, 23.982], [6.497, 5.711, 20.732], [8.35, 1.685, 22.592], [3.1, 0.569, 22.884], [3.052, 6.716, 18.589], [1.35, 6.934, 22.592], [5.042, 9.496, 20.253], [10.099, 5.82, 22.884], [4.851, 3.153, 23.982], [1.126, 0.19, 18.743], [7.178, 4.916, 13.934], [4.877, 5.451, 18.585], [2.263, 7.045, 16.772], [0.693, 6.562, 16.107], [7.442, 4.918, 16.157], [10.097, 6.971, 17.154], [4.631, 2.323, 15.374], [9.202, 4.899, 13.814], [0.372, 5.993, 12.945], [1.713, 5.097, 18.484], [0.162, 2.464, 17.07], [10.092, 0.471, 20.797], [10.142, 3.049, 14.641], [2.679, 4.594, 14.06], [0.898, 1.554, 14.637], [6.332, 6.704, 14.428], [8.226, 3.142, 18.286], [2.568, 10.011, 14.753], [6.179, 8.092, 15.37], [6.713, 7.782, 16.928], [8.407, 2.48, 15.562], [7.524, 3.354, 16.706], [3.303, 4.134, 15.61], [2.328, 6.198, 14.057], [4.899, 0.392, 15.598]]}, "run_times": ["melt and quench of 2 cells with the learned potential PET-MAD, 64 runs (170 atoms): 2,926 to 6,431 s each on 4 vCPUs (AMD EPYC, Intel Xeon).", "r²SCAN relaxation, 128 runs (170 atoms): 110 to 1,240 s each on 16 vCPUs (AMD EPYC, Intel Xeon).", "HSE06 single point, 3 runs (170 atoms): 637 to 2,384 s each on 16 vCPUs (AMD EPYC, Intel Xeon)."]}